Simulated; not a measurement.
{"formula": "Cu2AgAu", "space_group": "Fm-3m", "property": "optical response and colour of a metal", "method": {"name": "r²SCAN", "program": "dft", "known_error": "In our tests on 21 metals, its reflectance near 633 nm missed the measured one by 4 percentage points in the median, but by 19 to 28 in copper, TiN and AuAl₂, and in an earlier test by 38 in VN."}, "notes": ["The spectrum is that of independent particles, without local fields or spin–orbit coupling. The free electrons' damping isn't calculated, but taken as 0.1 eV. The transitions between bands are smeared by 0.1 eV, and their lifetimes, which would smooth peaks and dips, are left out.", "A reflectance is a flat surface's at normal incidence, and the colour is that of its mirror reflection in daylight. They and ε are means over polarisations. The film is free-standing and has that mean ε, and the sunlight is AM1.5G. The sphere is far smaller than the wavelength, and a value for a range is a mean over photon energy.", "r²SCAN puts the filled d bands of Cu, Ag and Au too high, so any transitions from them begin too low, in a true metal by some tenths of an eV.", "The lowest plasmon is taken as the first energy at which ε₁ rises through zero with an ε₂ under 2, or under 5 if that zero is sharp."], "structure": {"cell": {"a": 6.134}, "sites": [["Cu", "8c", 0.25, 0.25, 0.25], ["Ag", "4a", 0, 0, 0], ["Au", "4b", 0.5, 0.5, 0.5]], "relaxed_in": "r²SCAN", "starting_structure": "a calculated one from the Alexandria database"}, "values": {"unscreened_plasma_energy_of_free_electrons_eV": 8.65, "lowest_plasmon_eV": null, "interband_onset_eV": null, "reflectance_percent": {"450 nm": 58, "550 nm": 71, "633 nm": 81, "650 nm": 84}, "permittivity_at_633_nm": {"ε1": -13, "ε2": 5.5}, "interband_ε2": {"0.5 eV": 64, "0.75 eV": 14, "1 eV": 5.1, "1.25 eV": 2.4, "1.5 eV": 1.5, "2 eV": 4.8, "3 eV": 5.5, "5 eV": 3.8}, "plasmonic_quality_−ε1/ε2_at_633_nm": 2.3, "colour_CIELAB": {"L*": 88, "a*": 2, "b*": 12, "C*": 12}, "sunlight_absorbed_by_an_opaque_piece_percent": 17, "daylight_through_a_10_nm_film_percent": 45, "absorption_of_a_small_sphere_in_water_um2_per_um3": {"400 to 700 nm": 32, "700 to 1350 nm": 0.95}, "mean_interband_ε2_from_800_to_2500_nm": 11}, "ground_state": {"method": "r²SCAN", "program": "dft", "energy_above_hull_meV_per_atom": 63, "magnetic_order": "none"}, "notes_on_the_results": {"notes": ["The mean ε₁ first rises through zero at 6.16 eV, but with an ε₂ of 3.5 that is too damped to count as a plasmon. With such a loss a zero counts only if its width is under a fifth of its energy, and this one's width is more than that energy. The mean ε has no plasmon up to 24 eV.", "Up to 8 eV, the mean ε₂ of the transitions between bands has a local peak of 5.7 at 2.3 eV. It is already over 1 at 0.3 eV, the lowest energy that is looked at, so no onset is given.", "The absorption of a small sphere of it in water has no strong, clear peak between 0.5 and 5 eV, but rises to 91 μm² per μm³ by 5 eV. The sphere's plasmon needs ε₁ near −3.5 and a small ε₂."]}, "run_times": {"this_property": ["r²SCAN single point with independent-particle optics (4 atoms, 1,024 k-points, 59 bands, k·p interpolation between the k-points): 37 s on 4 vCPUs (Intel Xeon)."]}}